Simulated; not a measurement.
{"formula": "HfRh2Pd", "space_group": "P4/mmm", "property": "orbital make-up of the electronic states", "method": {"name": "r²SCAN, with Löwdin's projections of the states", "program": "our DFT code", "known_error": "In our tests on 61 crystals, our DFT code and VASP agreed within 0.05 eV on a centre and 1 point on a share nine times in ten, but another choice of orbitals often changes a share by 10 to 60% of itself, and typically moves a centre by 0.1 eV, or by 0.3 for an early metal's d and 0.7 for a metal's p."}, "notes": ["Our DFT code projects the states on free atoms' orbitals, made orthogonal by Löwdin's method, and our own script averages over energy, so counts and shares are approximate.", "A shell's centre is the mean energy of the middle 80% of its filled states, over all its element's atoms, and its marks are the means around their 10% and 90% points. Its count includes its share of the bonds, so a formally empty shell has one too.", "Energies are from the Fermi level, and states are counted down to −12 eV, or −17 for Hf 5d. A shell may have gaps between its marks, so its centre is a mean and needn't be a level. Weight in a distant band can pull a mark far out, and the centre too.", "Densities of states are of both spins, and are converged to about 5%, except beside narrow peaks and in dips. Those at the Fermi level are averaged over about 0.1 eV, so beside a steep edge they take in its tail.", "The rest of the states lies in shells that aren't named, such as most elements' outer s, or in no orbital, as between the atoms. Most metals' empty p shells aren't projected on, so their neighbours' counts and shares take in part of that weight.", "These states are calculated without spin–orbit coupling, which would split Hf 5d."], "structure": {"cell": {"a": 3.977, "c": 3.854}, "sites": [["Hf", "1a", 0, 0, 0], ["Rh", "2e", 0, 0.5, 0.5], ["Pd", "1c", 0.5, 0.5, 0]], "relaxed_in": "r²SCAN", "starting_structure": "a calculated one from the Alexandria database"}, "values": {"filled_shells": {"Hf 5d": {"electrons_per_atom": 2.8, "centre_eV": -2.95, "lower_mark_eV": -5.1, "upper_mark_eV": -0.6}, "Rh 4d": {"electrons_per_atom": 8.3, "centre_eV": -2.5, "lower_mark_eV": -4.7, "upper_mark_eV": -0.7}, "Pd 4d": {"electrons_per_atom": 9.1, "centre_eV": -3.55, "lower_mark_eV": -5.0, "upper_mark_eV": -1.4}}, "states_at_the_fermi_level_per_eV_per_atom": 0.84, "mean_states_per_eV_per_atom_in_ranges_from_the_fermi_level": {"−1.5 to 0 eV": 1.1, "−0.3 to 0 eV": 0.84, "0 to 0.3 eV": 0.93, "0 to 1.5 eV": 0.32}, "shares_at_the_fermi_level_percent": {"Rh 4d": 63, "Pd 4d": 17, "Hf 5d": 10, "the rest": 11}, "states_at_the_fermi_level_per_eV_per_atom_of_its_element": {"Hf 5d": 0.32, "Rh 4d": 1.06, "Pd 4d": 0.56}}, "ground_state": {"method": "r²SCAN", "program": "our DFT code", "energy_above_hull_meV_per_atom": 41, "magnetic_order": "none"}, "notes_on_the_results": {"notes": ["Within 1.5 eV of the Fermi level the density of states, per eV and atom and averaged over about 0.1 eV, is highest (1.82) at the lower end of that range. Within 1.5 eV of the Fermi level it is lowest (0.033) at +1.30 eV."]}, "run_times": {"this_property": ["Our DFT code, r²SCAN single point with density of states (4 atoms, 9×9×9 k-mesh, 17×17×17 k-mesh for the density of states): 25 s on 4 vCPUs (AMD EPYC)."]}}